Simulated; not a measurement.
{"formula": "CrNiAl2", "space_group": "P4/mmm", "property": "Bader charges", "method": {"name": "r²SCAN, with Bader's analysis of the density", "program": "our DFT code", "known_error": "In our tests on over 100 crystals, our DFT code's and VASP's mean charges of an element differed by 0.01 e in the median, and by about 0.3 e at most, in perchlorates, where our DFT code's match a calculation with all the electrons."}, "notes": ["A Bader charge is not an oxidation state: in a salt it's usually smaller, and in an alloy it also counts how the atoms share the space.", "Our own script averages the atoms' charges, and gives any maximum of the density on a bond between two like atoms of a non-metal or metalloid to those atoms.", "Electrons between the atoms, as in an electride, count as an atom's unless the density has a maximum there.", "The remaining notes are on the crystal's structure and ground state.", "r²SCAN puts the magnetic metals Cr, Fe and Co too low in energy beside many of their compounds, so one that has been made can seem unstable, most of all where that element is among its competing phases.", "r²SCAN can give a metal moments that are too large, or that the real one lacks, and can choose the wrong order."], "caution": "The crystal's structure or ground state is in some doubt; see the notes after the results.", "values": {"mean_charges_e": {"Cr": -0.52, "Ni": -1.74, "Al": 1.13}, "mean_basin_volumes_Å3": {"Cr": 15.3, "Ni": 18.3, "Al": 9.0}}, "structure": {"cell": {"a": 4, "c": 3.218}, "sites": [["Cr", "1a", 0, 0, 0], ["Ni", "1c", 0.5, 0.5, 0], ["Al", "2e", 0, 0.5, 0.5]], "relaxed_in": "r²SCAN", "starting_structure": "a calculated one from the Alexandria database"}, "ground_state": {"method": "r²SCAN", "program": "our DFT code", "energy_above_hull_meV_per_atom": 97, "magnetic_order": "antiferromagnetic", "kind_of_order_is_decided_in_this_method": false}, "notes_on_the_results": {"notes": ["The remaining notes are on the crystal's structure and ground state.", "Another structure of this formula, one built by analogy with a form of MnNiAl₂, in space group P4/mmm too but with its atoms arranged differently, lies 53 meV per atom below the crystal.", "The magnetic order is undecided, since the lowest states are too close to rank with confidence."]}, "run_times": {"this_property": ["Our DFT code, r²SCAN single point with Bader charges (8 atoms, 2,016 k-points, spin-polarised): 32 s on 16 vCPUs (AMD EPYC)."]}}